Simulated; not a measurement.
{"formula": "NbI3", "space_group": "C2/c", "property": "Bader charges", "method": {"name": "r²SCAN+rVV10, with Bader's analysis of the density", "program": "our DFT code", "known_error": "In our tests on over 100 crystals, our DFT code's and VASP's mean charges of an element differed by 0.01 e in the median, and by about 0.3 e at most, in perchlorates, where our DFT code's match a calculation with all the electrons."}, "notes": ["A Bader charge is not an oxidation state: in a salt it's usually smaller, and in an alloy it also counts how the atoms share the space.", "Our own script averages the atoms' charges, and gives any maximum of the density on a bond between two like atoms of a non-metal or metalloid to those atoms.", "The values leave out spin–orbit coupling.", "The remaining notes are on the crystal's structure and ground state.", "Without a U, the gap in r²SCAN+rVV10 of a compound with moments on an open d shell can be several times too narrow.", "r²SCAN+rVV10 can choose the wrong magnetic order, or give one to a crystal that really has none."], "caution": "The crystal's structure or ground state is in some doubt; see the notes after the results.", "values": {"mean_charges_e": {"Nb": 1.39, "I": -0.46}, "mean_basin_volumes_Å3": {"Nb": 15.8, "I": 43.2}}, "structure": {"cell": {"a": 12.505, "b": 7.192, "c": 6.467, "beta": 90.68}, "sites": [["Nb", "4a", 0, 0, 0], ["I", "4e", 0, 0.3251, 0.25], ["I", "8f", 0.1625, 0.162, 0.7477]], "relaxed_in": "r²SCAN+rVV10", "starting_structure": "a calculated one from the Materials Project"}, "ground_state": {"method": "r²SCAN+rVV10", "program": "our DFT code", "energy_above_hull_meV_per_atom": 39, "magnetic_order": "antiferromagnetic"}, "notes_on_the_results": {"notes": ["The remaining notes are on the crystal's structure and ground state.", "The crystal's relaxation began in space group C2/m with 8 atoms in the primitive cell, and didn't keep that symmetry.", "Against the structure on which the magnetic orders were first compared, the lowest one's relaxation strains the crystal by up to 3.6%.", "The starting and relaxed structures are both distorted forms of one more symmetric crystal, but about different axes of it. The given structure, and any values by direction, are those of one domain of that distortion. A mixture of domains, or warmth, could average the distortion out."]}, "run_times": {"this_property": ["Our DFT code, r²SCAN+rVV10 single point with Bader charges (16 atoms, 72 k-points, spin-polarised): 78 s on 16 vCPUs (AMD EPYC)."]}}